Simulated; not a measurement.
{"fragment": "Al(CH3CH(CH2)CH3)3Cl", "formula": "AlC12H27Cl", "abbreviations": {"CH3CH(CH2)CH3": "isobutyl, C4H9"}, "face": "CoAl(110)", "about": "Part of a network of reactions for the thermal atomic layer deposition of CoAl on itself. The slab was cut from the crystal at rev-vdW-DF2's lattice (a = 2.839 Å), and is 6.2 Å thick, with its lowest 50% of atoms held and Al and Co outermost. It's the face that NiAl and RhAl have lowest in rev-vdW-DF2, and its surface energy is 5% above that of CoAl's own lowest, (210), at the middle of the film's range of chemical potentials. In rev-vdW-DF2's tests of this slab with Cl, CO and an adatom, a finer k-mesh than the energies' moved an energy of adsorption by up to 0.02 eV (0.8%), a wider cell (where the site was the same) by 0.006 eV (0.3%), and more held layers by 0.04 eV (1.9%), where the percentages are of those energies' mean size. The clean slab has no moment in rev-vdW-DF2, but r²SCAN+rVV10 has a magnetic state that is 41 meV an atom lower, which isn't used.", "method": "Plane-wave PAW DFT. rev-vdW-DF2 made the structures and vibrations, from starts that learned potentials proposed, and r²SCAN+rVV10, optB88-vdW and RPBE are single points on those structures. optB88-vdW is close kin to rev-vdW-DF2, so their agreement shows little, and RPBE has no dispersion, so it binds large fragments too weakly. A star marks what is adsorbed. Each fragment is alone in its cell on a clean face, where a film that grows is crowded and rough. Energies are electronic, with no zero-point energy unless they say so. The slab is Al56Co56, with its lowest 56 atoms held, in a cell of 1.60 nm² by 27.5 Å, with a dipole correction. Its k-mesh is 2×2 shifted for structures and 2×2 shifted for energies, which are extrapolated from a Gaussian smearing of 0.2 eV. Each energy had a search for lower electronic states. rev-vdW-DF2's also tested for a magnet, and the other methods have spin only where it found one. Free molecules and solids were relaxed in rev-vdW-DF2 too, in cells and meshes of their own, and each method has one cutoff for them and the slab. Atoms count as bonded within 1.22 times the sum of their covalent radii plus 0.1 Å, and hollows of different stacking aren't told apart. Wavenumbers are with the slab held still, so by the reduced mass the stretch of a bond to one of its atoms is too low, by up to about half where that atom is much the lighter.", "search": "The learned potential PET-MAD relaxed 112 starts, which were made by docking it at random sites. It then tried 96 changes to the lowest. Another learned potential relaxed 144 more starts. DFT relaxed 4 of the proposed structures.", "known_errors": ["Against 9 binding energies of H, O and small molecules on Ru, Rh and Ir, derived from measurements, the mean absolute error was 0.33 eV (29% of the mean size) in rev-vdW-DF2, 0.49 (43%) in r²SCAN+rVV10, 0.33 (29%) in optB88-vdW and 0.29 (25%) in RPBE. In rev-vdW-DF2, all of them were too strong. RPBE's error is mostly that of NH₃ and two alkanes, which it binds too weakly or not at all. In rev-vdW-DF2, 7 differences between them of over 0.2 eV (0.61 on average) were 25% off, and 100% had the right sign. So rev-vdW-DF2 missed our pass mark (0.2 eV and 25%, with differences under 50% off and 85% right in sign). Trends between faces are barely tested. No measured case had a halogen, a precursor or a large ligand, or was on Mo or a compound.", "In all 26 whole reactions that were checked against tabulated enthalpies (of metal halides, carbonyls and RuO₄), all four methods put the way from the gaseous precursor to the film too far uphill, by a mean 1.6 to 1.9 eV a molecule (47% to 57% of the mean size). Their spread doesn't show this error, and how it's shared among the steps is unknown.", "A random 75 early fragments were searched again, about three times as hard and from another seed. In rev-vdW-DF2 that found a state over 0.1 eV lower (3% of a mean formation energy) in 6 of them, by at most 0.8 eV. The larger ones among them had had about 50 to 65 starts on PET-MAD, where later ones have 112."], "first_starts_that_became_something_else_on_PET-MAD": {"Al(CH3CH(CH2)CH3)3* + Cl*": 23, "Al(CH3CH(CH2)CH3)2Cl* + CH3CH(CH2)CH3*": 6, "Al(CH3CH(CH2)CH3)2* + CH3CH(CH2)CH3* + Cl*": 4, "Al(CH3CH(CH2)CH3)Cl* + 2 CH3CH(CH2)CH3*": 1}, "formation_energy_eV": {"reaction": "Al(solid) + 12 CH4(g) + HCl(g) → Al(CH3CH(CH2)CH3)3Cl* + 11 H2(g)", "rev-vdW-DF2": 4.98, "r²SCAN+rVV10": 5.62, "optB88-vdW": 4.52, "RPBE": 9.41, "range": "4.89 eV, 80% of their mean size (1.10 eV without RPBE)", "signs": "agree"}, "in_rev-vdW-DF2": {"bonded": "H to 1 Co; Cl to 1 Co", "bonds_to_the_slab_Å": {"H16–Co(s)": [1.83], "Cl41–Co(s)": [2.33]}, "own_bonds_Å": {"Al1–C2": 1.99, "C2–C5": 1.55, "C5–C7": 1.53, "C5–C11": 1.53, "Al1–C15": 2.07, "C15–H16": 1.15, "C15–C18": 1.52, "C18–H19": 1.16, "C18–C20": 1.53, "C18–C24": 1.52, "Al1–C28": 1.99, "C28–C31": 1.55, "C31–C33": 1.53, "C31–C37": 1.53, "Al1–Cl41": 2.38}, "bader_charge_e": -0.64, "bader_charges_e": {"Al1": 2.26, "C2": -0.66, "C5": 0.08, "C7": 0.02, "C11": 0.02, "C15": -0.59, "C18": 0.07, "C20": 0.02, "C24": 0.01, "C28": -0.66, "C31": 0.08, "C33": 0.01, "C37": 0.02, "Cl41": -0.72}, "work_function_eV": {"clean": 5.01, "with_it": 4.85}, "d_band_centre_of_the_bonded_atoms_when_clean_eV": -0.72, "largest_move_of_a_slab_atom_Å": 0.13, "wavenumbers_cm-1": "23 36 38 44 49 57 61 64 81 88 109 117 122 138 147 150 162 174 206 224 239 242 248 257 271 274 286 345 350 363 372 377 392 405 435 438 558 568 610 636 638 748 801 803 812 869 887 891 892 932 934 936 937 942 945 965 1003 1011 1036 1047 1051 1106 1122 1128 1154 1156 1157 1170 1175 1214 1227 1280 1290 1293 1294 1329 1337 1339 1347 1356 1357 1368 1392 1395 1416 1421 1424 1426 1428 1429 1436 1437 1441 1443 1449 1449 2212 2459 2747 2758 2894 2895 2898 2909 2913 2914 2917 2919 2923 2935 2944 2961 2970 2974 2976 2979 2985 2986 2992 2995 2995 3001 3004", "poses_and_their_eV_above_it_on_the_structures_mesh": [["H to 1 Co; Cl to 1 Co", 0.0], ["H to 1 Co; Cl to 1 Co", 0.02]], "structure_Å": "Al1 0.00 0.00 3.77; C2 1.11 -1.37 4.70; H3 1.76 -0.91 5.47; H4 0.39 -2.00 5.26; C5 1.96 -2.26 3.76; H6 1.60 -2.16 2.71; C7 1.85 -3.75 4.10; H8 2.45 -4.36 3.40; H9 0.81 -4.10 4.05; H10 2.23 -3.94 5.12; C11 3.42 -1.81 3.74; H12 3.52 -0.74 3.51; H13 4.00 -2.37 2.99; H14 3.89 -1.99 4.73; C15 -1.15 -0.97 2.36; H16 -1.22 -0.08 1.65; H17 -0.40 -1.73 2.07; C18 -2.50 -1.61 2.68; H19 -3.00 -1.99 1.70; C20 -2.34 -2.87 3.53; H21 -3.31 -3.36 3.70; H22 -1.66 -3.60 3.04; H23 -1.90 -2.61 4.51; C24 -3.50 -0.64 3.29; H25 -4.50 -1.09 3.35; H26 -3.59 0.29 2.71; H27 -3.18 -0.36 4.31; C28 -0.89 1.55 4.64; H29 -1.71 1.12 5.26; H30 -0.21 2.03 5.37; C31 -1.47 2.62 3.68; H32 -1.64 2.17 2.67; C33 -0.48 3.77 3.49; H34 -0.84 4.47 2.71; H35 -0.38 4.34 4.43; H36 0.51 3.42 3.19; C37 -2.82 3.16 4.14; H38 -2.73 3.65 5.12; H39 -3.57 2.36 4.23; H40 -3.22 3.90 3.42; Cl41 1.53 0.99 2.25; Co(s) -1.04 -0.55 -0.11; Co(s) 1.31 1.12 -0.07"}, "run_times": ["a search for a fragment's poses with the learned potential PET-MAD (153 atoms): 2,354 s on 16 vCPUs (Intel Xeon).", "relaxations with a learned potential, and not DFT (153 atoms): 40 s on one shared H100.", "rev-vdW-DF2 relaxation of a slab, 5 runs (112 to 153 atoms): 90 to 993 s each on 16 vCPUs (AMD EPYC, Intel Xeon).", "rev-vdW-DF2 single point on a slab, with a search for lower electronic states, 3 runs (112 to 153 atoms): 52 to 3,008 s each on 16 vCPUs (AMD EPYC, Intel Xeon).", "r²SCAN+rVV10 single point on a slab, with a search for lower electronic states, 2 runs (112 to 153 atoms): 224 to 334 s each on 16 vCPUs (AMD EPYC, Intel Xeon).", "optB88-vdW single point on a slab, with a search for lower electronic states, 2 runs (112 to 153 atoms): 51 to 172 s each on 16 vCPUs (AMD EPYC, Intel Xeon).", "RPBE single point on a slab, with a search for lower electronic states, 2 runs (112 to 153 atoms): 48 s each on 16 vCPUs (AMD EPYC).", "rev-vdW-DF2 force constants of an adsorbate by finite differences in the DFT code, 7 runs (153 atoms): 863 to 3,846 s each on 16 vCPUs (AMD EPYC, Intel Xeon)."]}